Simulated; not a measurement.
{"formula": "KTl2OsBr8", "space_group": "P2/m", "property": "effective masses", "method": {"name": "r²SCAN+rVV10 without spin–orbit coupling or phonons, as the bare bands' conductivity masses, averaged over each edge's carriers at 300 K", "program": "The DFT code and BoltzTraP2 26.3.1", "known_error": "Our tests don't cover masses that fail their checks, or that are from a gap under 0.1 eV."}, "notes": ["Carrier masses, by BoltzTraP2 on the DFT code's bands in r²SCAN+rVV10 without spin–orbit coupling, whose gap is 0.08 eV. They are averaged over the carriers in all of a band edge's valleys at 300 K, with one relaxation time. The figures in these notes are only a guide, and aren't given as values.", "The remaining notes are on the crystal's structure and ground state.", "Without a U, the gap in r²SCAN+rVV10 of a compound with moments on an open d shell can be several times too narrow.", "The magnetic orders were compared without spin–orbit coupling, which is strong on Os, and can change which is lowest.", "r²SCAN+rVV10 can choose the wrong magnetic order, or give one to a crystal that really has none."], "caution": "Some of these results are doubtful; see the notes after them.", "values": {"electron_mass_mₑ": null, "hole_mass_mₑ": null}, "structure": {"cell": {"a": 6.122, "b": 9.259, "c": 7.519, "beta": 112.85}, "sites": [["K", "1a", 0, 0, 0], ["Tl", "2k", 0, 0.2408, 0.5], ["Os", "1b", 0, 0.5, 0], ["Br", "2m", 0.3213, 0, 0.7258], ["Br", "2n", 0.2356, 0.5, 0.7998], ["Br", "4o", 0.2608, 0.3105, 0.2109]], "relaxed_in": "r²SCAN+rVV10", "starting_structure": "a calculated one from the Alexandria database"}, "ground_state": {"method": "r²SCAN+rVV10", "program": "dft", "energy_above_hull_meV_per_atom": 76, "magnetic_order": "antiferromagnetic"}, "notes_on_the_results": {"notes": ["Electrons: 1.50 mₑ along [101], 4.53 at 13° from [10−1] and 10.9 along b, with a harmonic mean of 3.06. Their density-of-states mass, with all bands and valleys, is 2.97 mₑ. At the edge's own wavevector, the next band of its spin lies 0.06 eV higher. Among the states within 0.1 eV of the edge, that vertical distance falls to zero.", "Holes: 0.78 mₑ at 18° from c, 2.24 along b and 2.50 at 18° from the normal to the bc plane, with a harmonic mean of 1.41. Their density-of-states mass, with all bands and valleys, is 2.55 mₑ. At the edge's own wavevector, the next band of its spin lies 0.11 eV lower. Among the states within 0.1 eV of the edge, that vertical distance falls to zero.", "The magnetic cell is twice as large as the crystal's primitive cell. That folds the bands, so the next band can be the same one, brought from another wavevector.", "With a gap under 0.1 eV the masses are unsure, since a slight error in the levels could close it, or change a light mass greatly.", "The remaining notes are on the crystal's structure and ground state.", "The crystal's strongest bonds, judged by their lengths, formed layers before its relaxation, and now form a three-dimensional network."]}, "run_times": {"this_property": ["r²SCAN+rVV10 single point with band energies, 5 runs (24 atoms, 144 k-points, spin-polarised): from 87 s (bands at 258 k-points) to 5.0 min (bands at 320 k-points) on 16 vCPUs, summing to 16 min.", "BoltzTraP2, band interpolation and Boltzmann transport (24 atoms, 12 bands, 444 irreducible k-points): 4 s on 4 vCPUs (AMD EPYC).", "Together these used 4.2 vCPU-hours."]}}